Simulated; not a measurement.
{"formula": "Ba3MgNb2O9", "space_group": "P-3m1", "property": "relaxed structure and formation energy", "method": {"name": "r²SCAN", "program": "dft", "known_error": "On oxides and halides in our tests, it missed measured formation enthalpies by 0.07 eV per atom and volumes by 1% on average. Its competing phases and elements may have used one too. Put on one zero, their energies agreed within 0.13 meV per atom in nine of ten, but about one magnetic run in fifty ended in another state."}, "notes": ["A learned potential took the relaxation's first steps, and DFT finished it. No distortion of lower symmetry was looked for, except any that an order of spins or orbitals brings, so the crystal may be unstable against one.", "The hull is built from a list of measured and predicted phases of these elements, in the same method. Most of those were relaxed by a learned potential and then loosely by DFT, which in a few left the potential's cell as it was.", "In our tests the cohesive energies of 22 transition metals missed by 0.4 eV per atom on average, and a compound carries its elements' errors in proportion.", "A label such as Ba1 counts that element's sites, in the structure's order.", "The formation energy is relative to bcc Ba, hcp Mg, bcc Nb and O₂ molecules.", "Our list of phases has no other structure of this formula, so none was compared.", "In a wide-gap oxide of Ti, V, Nb, Ta, Mo or W, the gap in r²SCAN is typically 0 to 15% below the measured edge of absorption, by our tests."], "values": {"formation_energy_eV_per_atom": -3.215, "energy_above_hull_meV_per_atom": 0, "cohesive_energy_eV_per_atom": 6.3, "band_gap_eV": 3.3, "gap_is_direct": false, "least_direct_gap_eV": 3.5, "density_g_per_cm3": 6.18, "volume_Å3_per_atom": 13.72, "magnetic_order": "none", "dimensions_of_bonding": 3, "is_polar": false, "nearest_neighbours_Å": {"Nb–O": 1.92, "Mg–O": 2.12, "Ba–O": 2.88}, "neighbours": {"Ba1": "12 O (6 at 2.88 and 6 at 2.89 Å) [BaO₁₂ cuboctahedron]", "Ba2": "12 O (6 at 2.89, 3 at 2.90 and 3 at 2.92 Å) [BaO₁₂ cuboctahedron]", "Mg": "6 O at 2.12 Å [MgO₆ octahedron]", "Nb": "6 O (3 at 1.92 and 3 at 2.10 Å) [NbO₆ octahedron, angles 87 to 93°]", "O1": "2 Nb at 2.10 Å (180° apart) and 4 Ba (2 at 2.89 and 2 at 2.90 Å)", "O2": "1 Nb at 1.92 Å, 1 Mg at 2.12 Å and 4 Ba (1 at 2.88, 2 at 2.89 and 1 at 2.92 Å)"}, "shortest_distances_of_other_pairs_Å": {"Ba–Nb": 3.47, "Ba–Mg": 3.54}, "lowest_mixture_of_other_formulas": [{"formula": "Ba5Nb4O15", "space_group": "P-3m1", "share_of_atoms": 0.533, "formation_energy_eV_per_atom": -3.21, "structure_is_from": "the Materials Project"}, {"formula": "Ba4Nb2O9", "space_group": "P6_3/m", "share_of_atoms": 0.333, "formation_energy_eV_per_atom": -3.145, "structure_is_from": "the Materials Project"}, {"formula": "MgO", "space_group": "Fm-3m", "share_of_atoms": 0.133, "formation_energy_eV_per_atom": -2.973, "structure_is_from": "the Materials Project"}], "energy_above_that_mixture_meV_per_atom": -58}, "measured": ["Measured at an unlisted temperature: a = 5.775 Å and c = 7.088 Å (Lufaso, Chemistry of Materials, 2004; COD 4000398). The relaxed volume is 0.5% larger. In the measured cell, the relaxed fractional coordinates put every atom within 0.02 Å of its measured place.", "The measured highest Raman-active phonon that isn't an LO mode is 789 cm⁻¹, by Raman spectroscopy, on a polycrystal (from a paper on the web site osti.gov).", "The measured static permittivity is 32, by microwave measurement at 11.8 GHz, on a polycrystal (Fukui et al., 1992).", "Measured: density 6.236 g/cm³ (1:2 ordered hexagonal perovskite, theoretical density from lattice parameters).", "Measured: density 6.211 g/cm³ (hexagonal perovskite, ceramic, X-ray density).", "Measured: volume 13.65 Å³/atom (diffraction).", "Measured: volume 13.64 Å³/atom (diffraction)."], "structure": {"cell": {"a": 5.785, "c": 7.1}, "sites": [["Ba", "1a", 0, 0, 0], ["Ba", "2d", "1/3", "2/3", 0.3331], ["Mg", "1b", 0, 0, 0.5], ["Nb", "2d", "1/3", "2/3", 0.8212], ["O", "3e", 0.5, 0, 0], ["O", "6i", 0.1718, 0.8282, 0.6745]], "relaxed_in": "r²SCAN", "before_relaxation": {"source": "a measured one from the Crystallography Open Database", "space_group": "P-3m1", "cell": {"a": 5.775, "c": 7.088}, "sites": [["Ba", "1a", 0, 0, 0], ["Ba", "2d", "1/3", "2/3", 0.3319], ["Mg", "1b", 0, 0, 0.5], ["Nb", "2d", "1/3", "2/3", 0.8208], ["O", "3e", 0.5, 0, 0], ["O", "6i", 0.1706, 0.8294, 0.6743]]}}, "notes_on_the_results": {"notes": ["Through its 12 O, Ba1 shares faces with 6 Ba, 2 Mg and 6 Nb, and corners with 12 Ba. Through its 12 O, Ba2 shares faces with 6 Ba, 3 Mg and 5 Nb, and corners with 12 Ba. Through its 6 O, Mg shares faces with 8 Ba, and corners with 6 Nb. Through its 6 O, Nb shares faces with 8 Ba, and corners with 3 Mg and 3 Nb (Nb–O–Nb 180°).", "The relaxed crystal is itself among the listed phases, one from the Materials Project, and the Materials Project or the COD lists a sample in its space group.", "No moments survive from a start with parallel spins.", "The band gap is indirect, from A to Γ. The least direct gap lies at a point near k = (0, 0, 0.1). Here k is in the reciprocal axes of the conventional cell."]}, "run_times": {"relaxation_and_ground_state": ["r²SCAN single point, 2 runs (15 atoms): 11 s (243 k-points) and 12 s (4×4×4 k-mesh, spin-polarised) on 4 vCPUs (Intel Xeon).", "r²SCAN relaxation (15 atoms, 4×4×4 k-mesh, 5 steps): 13 s on 4 vCPUs (Intel Xeon).", "r²SCAN single point with band energies, 3 runs (15 atoms, 4×4×4 k-mesh): from 8 s (bands at 7 k-points) to 12 s (bands at 39 k-points) on 4 vCPUs (Intel Xeon), summing to 29 s.", "Together these used 4.3 vCPU-minutes."]}}